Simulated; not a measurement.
{"formula": "Ag8AuIn2", "space_group": "C2/m", "property": "plasma frequency and Fermi velocity", "method": {"name": "r²SCAN", "program": "The DFT code and BoltzTraP2 26.3.1", "known_error": "In our tests on 28 metals, its plasma frequencies missed the measured ones by 13% in the median and were mostly too high, most of all in the magnets Fe and FeSn, at 1.7 and 2.6 times the measured."}, "notes": ["BoltzTraP2 interpolated the bands from 6667 irreducible k-points. The sums over the Fermi surface are at 300 K, without spin–orbit coupling. The plasma frequency is Drude's, unscreened. All electrons are taken to have one mean free path λ, which isn't calculated. Correlations that make electrons heavier are left out."], "structure": {"cell": {"a": 15.015, "b": 4.181, "c": 6.651, "beta": 106.7}, "sites": [["Ag", "4i", 0.0882, 0, 0.4512], ["Ag", "4i", 0.1777, 0, 0.9126], ["Ag", "4i", 0.3647, 0, 0.8177], ["Ag", "4i", 0.457, 0, 0.2713], ["Au", "2a", 0, 0, 0], ["In", "4i", 0.2775, 0, 0.3512]], "relaxed_in": "r²SCAN", "starting_structure": "a calculated one from the Alexandria database"}, "values": {"plasma_frequency_eV": 7.1, "rms_fermi_velocity_1e5_m_per_s": 11.5, "resistivity_times_mean_free_path_1e-16_ohm_m2": 11.7, "lowest_plasma_frequency_eV": 6.91, "highest_plasma_frequency_eV": 7.41, "resistivity_times_mean_free_path_along_best_axis_1e-16_ohm_m2": 11.0, "resistivity_times_mean_free_path_along_worst_axis_1e-16_ohm_m2": 12.3}, "ground_state": {"method": "r²SCAN", "program": "dft", "energy_above_hull_meV_per_atom": 41, "magnetic_order": "none"}, "notes_on_the_results": {"notes": ["The plasma frequency is 7.41 eV along b, 6.98 at 2° from a and 6.91 at 2° from the normal to the ab plane, with a root mean square of 7.10. On their own k-mesh, these sums have 0.26 states per eV and atom at the Fermi level.", "The resistivity times λ is 11.0 × 10⁻¹⁶ Ω m² along b, 12.0 at 16° from [10−1] and 12.3 at 28° from [101], with a harmonic mean of 11.7."]}, "run_times": {"this_property": ["r²SCAN single point with band energies, 19 runs (11 atoms, 240 k-points): from 10 s (bands at 121 k-points) to 72 s (bands at 741 k-points) on 16 vCPUs, summing to 10 min.", "BoltzTraP2, band interpolation and Boltzmann transport, 4 runs (11 atoms): from 14 s (5 bands, 121 irreducible k-points) to 43 s (6 bands, 2,378 irreducible k-points) on 4 vCPUs (AMD EPYC), summing to 86 s.", "BoltzTraP2, band interpolation and Boltzmann transport (11 atoms, 6 bands, 6,667 irreducible k-points): 1.8 min on 32 vCPUs (AMD EPYC).", "Together these used 3.8 vCPU-hours."]}}